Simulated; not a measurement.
{"material": "amorphous In₁₄Sn₈Se₇₈", "nominal_atomic_percent": {"In": 14.0, "Se": 78.0, "Sn": 8.0}, "how_its_cells_were_made": "A learned potential (a NEP) cooled 6 melts of about 100 atoms (starting temperature 1200 K) at 0.7 K/ps, under 0.3 GPa, and another, PET-MAD, annealed them. VASP, in r²SCAN+rVV10 without spin, then relaxed each glass's atoms and volume at 0 K. The melts were cooled under a load, which was chosen to bring six trial glasses near their measured densities. So fast a quench leaves more disorder than a real glass has, and the composition may really crystallise or unmix.", "cell": "Number 6 of 6. One cell's values scatter about the glass's.", "atoms_in_the_cell": {"In": 14, "Se": 78, "Sn": 8}, "structure": {"method": "A learned potential's quench, last relaxed in r²SCAN+rVV10 by our DFT code.", "cubic_cell_side_angstrom": 14.218, "positions_angstrom": {"In": [[9.48, 9.22, 13.8], [5.6, 9.01, 13.01], [6.23, 1.61, 6.2], [7.93, 6.48, 11.69], [10.69, 3.74, 10.25], [0.36, 13.24, 3.17], [0.73, 9.61, 6.09], [3.95, 13.93, 2.54], [9.53, 1.12, 8.28], [6.44, 11.43, 1.17], [2.83, 11.08, 0.44], [7.09, 3.82, 8.92], [8.74, 1.38, 12.57], [12.26, 6.01, 5.59]], "Se": [[1.19, 10.9, 12.41], [8.29, 2.1, 4.7], [9.36, 6.96, 6.29], [3.28, 6.88, 7.58], [1.41, 6.76, 11.21], [3.51, 3.7, 7.79], [5.22, 13.64, 5.23], [3.57, 9.17, 7.23], [13.5, 2.64, 12.45], [2.6, 13.78, 0.08], [0.44, 0.29, 0.71], [3.5, 13.79, 10.59], [5.63, 9.46, 6.07], [7.99, 13.27, 2.09], [0.07, 13.53, 9.83], [13.25, 4.14, 1.68], [6.82, 12.02, 8.46], [7.11, 4.27, 3.16], [12.58, 13.36, 6.32], [2.19, 4.84, 0.79], [10.47, 6.82, 0.22], [8.26, 10.28, 4.36], [12.25, 13.88, 4.02], [11.75, 9.54, 11.99], [11.26, 1.08, 1.24], [13.41, 3.72, 10.4], [11.13, 4.72, 2.62], [0.58, 10.87, 2.02], [12.94, 6.35, 8.08], [8.85, 11.97, 9.65], [8.06, 3.67, 11.41], [7.24, 9.0, 1.08], [12.13, 9.76, 5.32], [11.8, 11.71, 11.1], [4.36, 9.42, 10.46], [10.97, 10.72, 1.33], [6.52, 6.45, 3.93], [5.17, 3.4, 13.25], [4.3, 3.94, 9.98], [11.91, 7.95, 3.84], [0.28, 10.01, 8.65], [12.04, 1.2, 7.27], [2.21, 6.17, 4.59], [0.33, 4.78, 4.83], [8.53, 12.98, 12.96], [12.76, 12.95, 12.95], [12.79, 4.59, 13.64], [13.62, 7.77, 0.55], [2.84, 1.86, 5.49], [4.34, 11.37, 2.78], [4.96, 3.29, 2.66], [0.82, 1.74, 6.66], [2.75, 3.32, 13.36], [6.89, 1.1, 8.69], [10.38, 11.75, 7.87], [5.11, 11.68, 13.17], [9.31, 0.1, 5.64], [10.63, 1.08, 10.73], [11.42, 3.68, 4.68], [1.6, 0.95, 10.51], [3.47, 8.5, 0.62], [5.25, 6.38, 12.48], [6.99, 9.66, 8.01], [7.09, 6.51, 9.1], [10.77, 6.35, 11.09], [5.48, 4.1, 6.5], [11.01, 7.36, 8.96], [1.68, 12.05, 5.35], [9.61, 3.79, 7.85], [9.53, 2.52, 0.58], [7.99, 9.15, 11.63], [6.09, 1.31, 2.0], [8.4, 5.79, 0.02], [3.71, 13.37, 8.27], [1.46, 8.27, 3.95], [5.8, 1.22, 13.65], [8.8, 7.06, 3.95], [2.02, 1.33, 3.32]], "Sn": [[13.33, 10.3, 14.07], [10.57, 13.03, 0.22], [1.64, 7.09, 13.76], [7.58, 12.73, 4.59], [1.81, 9.23, 10.56], [4.58, 6.68, 9.96], [9.61, 9.63, 6.49], [1.21, 13.52, 7.48]]}}, "density": {"method": "The volume that VASP's r²SCAN+rVV10 gave after the learned potential's quench.", "known_error": "It was about 4% under the measured density in 32 chalcogenide glasses and films.", "g_per_cm3": 5.04}, "thermal_conductivity": {"method": "Calculated by the harmonic theory of Allen and Feldman, in r²SCAN+rVV10 without spin, by our plane-wave PAW DFT code. That relaxed the cell's atoms again at its volume, to 0.003 eV/Å, and found its force constants by perturbation theory, at 300 eV and Γ. They were interpolated to 4×4×4 wavevectors. The long-ranged forces of the Born charges are left out in this cell, where the filled and empty levels at that k-point, which may be a defect's, lie within 0.5 eV, and the levels there are smeared by 0.05 eV. A mode's diffusivity sums its couplings to the others by the heat flux, and we gave that sum's delta function a Gaussian's standard deviation of 0.37 meV, which is four spacings of the lower half of the modes. The modes have Bose–Einstein statistics, and the structure is frozen at every temperature. Anharmonicity, the long free paths of sound waves, any electrons' heat and a film's interfaces are left out.", "known_error": "It usually reads low, and it failed its check on changes. For about 35 chalcogenide glasses and films at room temperature, it gave a median of about 0.75 of the measured value, and 0.6 to 1.15 for eight in ten. Most bulk selenides read about 0.7, as did Ge₂Sb₂Te₅, the best-measured film, while one laboratory's films and two Te-rich glasses mostly read high. It followed the changes among bulk Ge–Ga–Se glasses, but among like tellurides it did worse than assuming none. Other temperatures are unchecked, and many such glasses soften or crystallise below 600 K.", "at_300_k_w_per_m_k": 0.161, "along_x_y_and_z_at_300_k_w_per_m_k": [0.171, 0.159, 0.152], "by_temperature_w_per_m_k": {"100 K": 0.147, "150 K": 0.155, "200 K": 0.158, "250 K": 0.16, "300 K": 0.161, "400 K": 0.161, "500 K": 0.162, "600 K": 0.162}}, "run_times": ["r²SCAN+rVV10 relaxation, perturbation theory and Allen–Feldman sums in our DFT code (100 atoms): 1,024 s on 16 vCPUs (AMD EPYC)."]}